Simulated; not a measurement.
{"formula": "Ag3SeO3F3", "space_group": "R3", "property": "Seebeck coefficient against doping and temperature", "of": {"carriers": "holes"}, "method": {"name": "Boltzmann equation at a constant relaxation time, on HSE06's bands with spin–orbit coupling, as our own script fitted them to its levels and r²SCAN's", "program": "The DFT code and BoltzTraP2 26.3.1", "known_error": "In our tests on five undoped semimetals at 300 K, it had the wrong sign in two, and missed the measured coefficients by 8 to 79 μV/K, while it gave another, Fe₂VAl, a false gap of about 1 eV. In later tests with the DFT code on ScAs and WSi₂, whose bands overlap by over 1 eV, it had the right signs, and missed their small coefficients by up to 7 μV/K. In our tests on 16 doped crystals with gaps under 1 eV in r²SCAN, it missed 66 measured coefficients by 20 μV/K in the median, and nine in ten by under 70."}, "notes": ["BoltzTraP2 interpolated the bands from 232 k-points that symmetry leaves distinct, and misses further points near the edges by about 2 meV.", "Each mass is that of one parabolic band with as many holes and the same conductivity or Seebeck coefficient. Those are of the holes alone, and count the undoped crystal's own among them.", "While one sign of carrier conducts, the coefficient depends on how the relaxation time changes with energy, and not on its length. The second set of values has scattering in proportion to the density of states, which in doped crystals missed measurements by more, nearly always falling short, and sometimes had the wrong sign.", "Doping only moves the Fermi level in the static crystal's bands, which is crude at 10²¹ per cm³. Phonon drag and polarons are left out, and whether the crystal can be so doped or so heated isn't calculated.", "The remaining notes are on the crystal's structure and ground state.", "r²SCAN puts Cu's and Ag's filled d levels too high, so such a compound's gap is typically 0.8 to 1.5 eV too narrow, and can close."], "caution": "Some of these results are doubtful; see the notes after them.", "values": {"net_doping_per_cm3": [1e+18, 1e+19, 1e+20, 1e+21], "seebeck_coefficient_microvolt_per_K": {"300 K": [762, 563, 366, 175], "600 K": [799, 615, 417, 217], "900 K": [-414, 454, 439, 242]}, "seebeck_coefficient_with_scattering_by_density_of_states_microvolt_per_K": {"300 K": [714, 516, 318, 123], "600 K": [-14, 574, 390, 194], "900 K": [-526, -595, 281, 232]}, "seebeck_coefficient_by_axis_microvolt_per_K": {"a": {"300 K": [761, 562, 365, 174], "600 K": [802, 614, 416, 216], "900 K": [-348, 505, 438, 239]}, "c": {"300 K": [854, 656, 458, 254], "600 K": [623, 685, 489, 288], "900 K": [-572, -269, 499, 330]}}, "conductivity_over_relaxation_time_1e18_per_ohm_m_s": {"300 K": [0.0058, 0.058, 0.57, 5.3], "600 K": [0.0039, 0.039, 0.38, 3.6], "900 K": [0.033, 0.032, 0.28, 2.6]}, "conductivity_over_relaxation_time_by_axis_1e18_per_ohm_m_s": {"a": {"300 K": [0.0086, 0.086, 0.85, 7.9], "600 K": [0.0057, 0.057, 0.56, 5.3], "900 K": [0.035, 0.045, 0.4, 3.8]}, "c": {"300 K": [0.00016, 0.0016, 0.016, 0.19], "600 K": [0.00023, 0.002, 0.02, 0.2], "900 K": [0.029, 0.0063, 0.021, 0.21]}}, "undoped_seebeck_coefficient_microvolt_per_K": {"600 K": -686, "900 K": -477}, "undoped_seebeck_coefficient_with_scattering_by_density_of_states_microvolt_per_K": {"600 K": -741, "900 K": -479}, "undoped_seebeck_coefficient_by_axis_microvolt_per_K": {"a": {"600 K": -640, "900 K": -451}, "c": {"600 K": -789, "900 K": -534}}, "undoped_conductivity_over_relaxation_time_1e18_per_ohm_m_s": {"600 K": 0.0015, "900 K": 0.053}, "undoped_conductivity_over_relaxation_time_by_axis_1e18_per_ohm_m_s": {"a": {"600 K": 0.0015, "900 K": 0.055}, "c": {"600 K": 0.0014, "900 K": 0.051}}, "undoped_carriers_of_each_sign_per_cm3": {"600 K": 2.1e+16, "900 K": 8.4e+17}, "fermi_level_below_the_valence_band_top_eV": {"300 K": [-0.17, -0.11, -0.05, 0.02], "600 K": [-0.4, -0.28, -0.16, -0.04], "900 K": [-0.62, -0.47, -0.29, -0.1]}, "conductivity_mass_in_electron_masses": {"300 K": [4.9, 4.9, 4.9, 5.3], "600 K": [7.3, 7.3, 7.4, 7.9], "900 K": [10, 10, 10, 11]}, "seebeck_mass_in_electron_masses": {"300 K": [8.0, 8.0, 8.0, 7.7], "600 K": [6.0, 6.0, 5.9, 5.6], "900 K": [4.8, 4.8, 4.8, 4.5]}, "highest_power_factor_over_relaxation_time_1e10_W_per_m_K2_s": {"300 K": 16, "600 K": 17, "900 K": 15}, "doping_at_that_power_factor_per_cm3": {"300 K": 1e+21, "600 K": 1e+21, "900 K": 1e+21}, "seebeck_coefficient_at_that_power_factor_microvolt_per_K": {"300 K": 175, "600 K": 217, "900 K": 242}, "gap_of_these_bands_eV": 0.95}, "structure": {"cell": {"a": 5.77, "c": 13.779}, "sites": [["Ag", "3a", 0, 0, 0], ["Ag", "3a", 0, 0, 0.2228], ["Ag", "3a", 0, 0, 0.4752], ["Se", "3a", 0, 0, 0.746], ["O", "9b", 0.0413, 0.2844, 0.7965], ["F", "9b", 0.1019, 0.7067, 0.3092]], "relaxed_in": "r²SCAN", "starting_structure": "a calculated one from the Open Quantum Materials Database"}, "ground_state": {"method": "r²SCAN", "program": "dft", "energy_above_hull_meV_per_atom": 86, "magnetic_order": "none"}, "notes_on_the_results": {"notes": ["The bands are r²SCAN's, corrected by a fit to HSE06's own levels at 54 k-points. Near the edges the fit misses a point that is left out of it by about 13 meV, on average.", "The bands have a gap of 0.95 eV, against an overlap of 0.06 eV in r²SCAN with spin–orbit coupling. HSE06 was made self-consistent on a thin k-mesh, which can widen a narrow gap by about 0.05 eV.", "Within 0.3 eV of their top, the valence bands have maxima at a point near k = (0.33, 0.33, 0.25) (2 valleys, in one spin–orbit branch), at Γ (one valley, 0.04 eV lower), at the zone-boundary point k = (0, 0.5, 1) (one valley, in one spin–orbit branch, 0.07 eV lower), at the zone-boundary point k = (0, 0, 1.5) (one valley, in one spin–orbit branch, 0.10 eV lower) and further off at other points. Here k is in the reciprocal axes of the conventional cell. Valleys with a barrier of under 15 meV between them count as one. Where the coupling parts the spins, a valley that is named for a point may lie beside it.", "If the real crystal has a gap, even HSE06 may leave it too narrow or closed, since the structure was relaxed without one, which can move the bonds that set it.", "The undoped crystal's own electrons and holes change the coefficient by 10 μV/K or more up to 10¹⁸ per cm³ at 600 K and up to 10¹⁹ at 900 K, and the second set's often at heavier doping and lower temperature too. Those values, of which some even have their sign reversed, hang on the gap, and on giving electrons and holes the same relaxation time.", "The undoped values hang on the gap, and the coefficient above all on the assumption that electrons and holes have the same relaxation time. At 600 K they hold only for a perfect crystal, since a real one's defects can outnumber so few carriers. At 600 K the coefficient can be tens of μV/K off, since the sums count no state over 18 kT from the Fermi level. At 300 K the gap is too wide for the sums to give them.", "The values without an axis are for grains of all orientations side by side. It can conduct under 5% as well along c as it does at best, so the coefficient there is of little use, and a few carriers of the other sign can set it.", "The highest power factor is sought among the dopings of 10¹⁷ to 10²¹ per cm³ that give the coefficient the carriers' own sign, and leave the Fermi level within 0.5 eV of the gap. At 300, 600 and 900 K it is still rising at one of those limits."]}, "run_times": {"this_property": ["r²SCAN+SOC single point with band energies, 7 runs (10 atoms, 432 k-points): from 27 s (bands at 6 k-points) to 73 s (bands at 39 k-points) on 16 vCPUs (Intel Xeon), summing to 5.4 min.", "Gaussian-process model of a hybrid's correction to the bands, 4 runs: 3 to 7 s each on 4 vCPUs (Intel Xeon), summing to 17 s.", "HSE06+SOC single point with band energies, 3 runs (10 atoms, 3×3×3 k-mesh, light settings): from 74 s (bands at 18 k-points) to 2.9 min (bands at 15 k-points) on 16 vCPUs, summing to 6.2 min.", "BoltzTraP2, band interpolation and Boltzmann transport (10 atoms, 20 bands, 232 irreducible k-points): 56 s on 4 vCPUs (Intel Xeon).", "BoltzTraP2, band interpolation and search for valleys (10 atoms, 20 bands, 232 irreducible k-points): 29 s on 4 vCPUs (Intel Xeon).", "Together these used 3.2 vCPU-hours."]}}